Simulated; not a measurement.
{"series": "A molecule breaks one of a surface atom's bonds (the etchant: HF; the surface: α-cristobalite SiO₂(101) with 4.9 single silanols per nm²; the site: 1; the bond: to *CH₂ (a back bond); the atom's end groups: F; the atom's bonds to the solid: 3; the atom's replaced neighbours: 2 CH₂)", "what_changes": "the proton's relay", "about": "These values are gathered from the members' own records, and the series may have further members that aren't given here. A pair of members is compared in the methods that have both. The methods disagree on it if two put it in opposite orders, each by more than any stated margin, and it's otherwise too close to tell if one is within that margin. Signs are counted likewise. A percentage is null where the mean size is within the margin. Agreement between methods doesn't show that they're right.", "quantities": [{"quantity": "the barrier from the lowest earlier minimum on the surface to the saddle, in eV", "methods_and_checks": ["Plane-wave PAW DFT on slabs in the DFT code, with no zero-point terms. A learned potential proposed the structures, r²SCAN+rVV10 converged them, and any other method is a single point on those. Where 17 saddles from the same search were set against experiments, mostly for small molecules on silicon and metals, r²SCAN+rVV10's energy from the gas was off by 0.38 eV on average (70% of their mean size), and too low in 16. Against seven measured activation energies of eliminations from silanes, halodisilanes and germanes in the gas, r²SCAN+rVV10 with zero-point terms was off by 0.18 eV on average (8%), and missed our mark on the changes between like reactions (0.28 eV off, or about 100% of their mean size). On those molecules ωB97M-V (7%) and CCSD(T) (5%) met our marks. The highest step of one atom's removal didn't predict the measured activation energies of eight whole etches of Si and SiO₂, and missed our mark. Three of those, all by halogens or their atoms, had a stage for which no path to a stable product was found, and the other five were off by 0.8 eV on average (about 80%). RPBE has no dispersion term, so can put a state that dispersion binds, as it does a large adsorbed molecule, far too high. The methods' agreement is therefore also counted without it. A value “on a cluster” is a hybrid's on the slab, corrected to the named method on a cluster that is cut from it, and so isn't independent of that hybrid's."], "members": [{"member": "HF", "note": "Its own record lists a doubt.", "r²SCAN+rVV10": 2.69, "CCSD(T) on a cluster": 3.06, "HSE06-D3(BJ)": 2.88, "rev-vdW-DF2": 2.68, "RPBE": 2.74, "ωB97M-V": 2.87}, {"member": "H₂O", "r²SCAN+rVV10": 2.09, "CCSD(T) on a cluster": 2.42, "HSE06-D3(BJ)": 2.31, "rev-vdW-DF2": 2.19, "RPBE": 2.55, "ωB97M-V": 2.27}, {"member": "NH₃", "note": "Only a later part of the step has a saddle. In its adsorbed complex a proton is shared or has passed to a base."}, {"member": "none", "r²SCAN+rVV10": 2.17, "CCSD(T) on a cluster": 2.45, "HSE06-D3(BJ)": 2.31, "rev-vdW-DF2": 2.19, "RPBE": 2.3, "ωB97M-V": 2.33}], "agreement": {"margin": 0.03, "all methods but CCSD(T) on a cluster and RPBE": {"on_each_member's_sign": {"agree": 3, "disagree": 0}, "on_each_pair's_order": {"agree": 2, "disagree": 0, "too_close_to_tell": 1}}, "all methods": {"on_each_member's_sign": {"agree": 3, "disagree": 0}, "on_each_pair's_order": {"agree": 2, "disagree": 1}}, "HSE06-D3(BJ) against r²SCAN+rVV10": {"on_each_member's_sign": {"agree": 3, "disagree": 0}, "on_each_pair's_order": {"agree": 2, "disagree": 0, "too_close_to_tell": 1}, "mean_difference": 0.183, "mean_absolute_difference_as_percent_of_the_mean_size": 7.9, "mean_absolute_difference_in_changes_between_members_as_percent_of_their_mean_size": 13.3}, "rev-vdW-DF2 against r²SCAN+rVV10": {"on_each_member's_sign": {"agree": 3, "disagree": 0}, "on_each_pair's_order": {"agree": 2, "disagree": 0, "too_close_to_tell": 1}, "mean_difference": 0.0367, "mean_absolute_difference_as_percent_of_the_mean_size": 1.9, "mean_absolute_difference_in_changes_between_members_as_percent_of_their_mean_size": 18.3}, "ωB97M-V against r²SCAN+rVV10": {"on_each_member's_sign": {"agree": 3, "disagree": 0}, "on_each_pair's_order": {"agree": 3, "disagree": 0}, "mean_difference": 0.173, "mean_absolute_difference_as_percent_of_the_mean_size": 7.5, "mean_absolute_difference_in_changes_between_members_as_percent_of_their_mean_size": 3.3}, "CCSD(T) on a cluster against r²SCAN+rVV10": {"on_each_member's_sign": {"agree": 3, "disagree": 0}, "on_each_pair's_order": {"agree": 2, "disagree": 0, "too_close_to_tell": 1}, "mean_difference": 0.327, "mean_absolute_difference_as_percent_of_the_mean_size": 14.1, "mean_absolute_difference_in_changes_between_members_as_percent_of_their_mean_size": 15.0}, "RPBE against r²SCAN+rVV10": {"on_each_member's_sign": {"agree": 3, "disagree": 0}, "on_each_pair's_order": {"agree": 2, "disagree": 1}, "mean_difference": 0.213, "mean_absolute_difference_as_percent_of_the_mean_size": 9.2, "mean_absolute_difference_in_changes_between_members_as_percent_of_their_mean_size": 68.3}}}, {"quantity": "the largest rise on the whole way from the reactants to the products, any desorption included, in eV", "methods_and_checks": ["Plane-wave PAW DFT on slabs in the DFT code, with no zero-point terms. A learned potential proposed the structures, r²SCAN+rVV10 converged them, and any other method is a single point on those. Where 17 saddles from the same search were set against experiments, mostly for small molecules on silicon and metals, r²SCAN+rVV10's energy from the gas was off by 0.38 eV on average (70% of their mean size), and too low in 16. Against seven measured activation energies of eliminations from silanes, halodisilanes and germanes in the gas, r²SCAN+rVV10 with zero-point terms was off by 0.18 eV on average (8%), and missed our mark on the changes between like reactions (0.28 eV off, or about 100% of their mean size). On those molecules ωB97M-V (7%) and CCSD(T) (5%) met our marks. The highest step of one atom's removal didn't predict the measured activation energies of eight whole etches of Si and SiO₂, and missed our mark. Three of those, all by halogens or their atoms, had a stage for which no path to a stable product was found, and the other five were off by 0.8 eV on average (about 80%). RPBE has no dispersion term, so can put a state that dispersion binds, as it does a large adsorbed molecule, far too high. The methods' agreement is therefore also counted without it. A value “on a cluster” is a hybrid's on the slab, corrected to the named method on a cluster that is cut from it, and so isn't independent of that hybrid's."], "members": [{"member": "HF", "note": "Its own record lists a doubt.", "r²SCAN+rVV10": 2.69, "CCSD(T) on a cluster": 3.06, "HSE06-D3(BJ)": 2.88, "rev-vdW-DF2": 2.68, "RPBE": 2.74, "ωB97M-V": 2.87}, {"member": "H₂O", "r²SCAN+rVV10": 2.09, "CCSD(T) on a cluster": 2.42, "HSE06-D3(BJ)": 2.31, "rev-vdW-DF2": 2.19, "RPBE": 2.55, "ωB97M-V": 2.27}, {"member": "NH₃", "note": "Only a later part of the step has a saddle. In its adsorbed complex a proton is shared or has passed to a base."}, {"member": "none", "r²SCAN+rVV10": 2.17, "CCSD(T) on a cluster": 2.45, "HSE06-D3(BJ)": 2.31, "rev-vdW-DF2": 2.19, "RPBE": 2.3, "ωB97M-V": 2.33}], "agreement": {"margin": 0.03, "all methods but CCSD(T) on a cluster and RPBE": {"on_each_member's_sign": {"agree": 3, "disagree": 0}, "on_each_pair's_order": {"agree": 2, "disagree": 0, "too_close_to_tell": 1}}, "all methods": {"on_each_member's_sign": {"agree": 3, "disagree": 0}, "on_each_pair's_order": {"agree": 2, "disagree": 1}}, "HSE06-D3(BJ) against r²SCAN+rVV10": {"on_each_member's_sign": {"agree": 3, "disagree": 0}, "on_each_pair's_order": {"agree": 2, "disagree": 0, "too_close_to_tell": 1}, "mean_difference": 0.183, "mean_absolute_difference_as_percent_of_the_mean_size": 7.9, "mean_absolute_difference_in_changes_between_members_as_percent_of_their_mean_size": 13.3}, "rev-vdW-DF2 against r²SCAN+rVV10": {"on_each_member's_sign": {"agree": 3, "disagree": 0}, "on_each_pair's_order": {"agree": 2, "disagree": 0, "too_close_to_tell": 1}, "mean_difference": 0.0367, "mean_absolute_difference_as_percent_of_the_mean_size": 1.9, "mean_absolute_difference_in_changes_between_members_as_percent_of_their_mean_size": 18.3}, "ωB97M-V against r²SCAN+rVV10": {"on_each_member's_sign": {"agree": 3, "disagree": 0}, "on_each_pair's_order": {"agree": 3, "disagree": 0}, "mean_difference": 0.173, "mean_absolute_difference_as_percent_of_the_mean_size": 7.5, "mean_absolute_difference_in_changes_between_members_as_percent_of_their_mean_size": 3.3}, "CCSD(T) on a cluster against r²SCAN+rVV10": {"on_each_member's_sign": {"agree": 3, "disagree": 0}, "on_each_pair's_order": {"agree": 2, "disagree": 0, "too_close_to_tell": 1}, "mean_difference": 0.327, "mean_absolute_difference_as_percent_of_the_mean_size": 14.1, "mean_absolute_difference_in_changes_between_members_as_percent_of_their_mean_size": 15.0}, "RPBE against r²SCAN+rVV10": {"on_each_member's_sign": {"agree": 3, "disagree": 0}, "on_each_pair's_order": {"agree": 2, "disagree": 1}, "mean_difference": 0.213, "mean_absolute_difference_as_percent_of_the_mean_size": 9.2, "mean_absolute_difference_in_changes_between_members_as_percent_of_their_mean_size": 68.3}}}, {"quantity": "the saddle's energy from the gas, in eV", "methods_and_checks": ["Plane-wave PAW DFT on slabs in the DFT code, with no zero-point terms. A learned potential proposed the structures, r²SCAN+rVV10 converged them, and any other method is a single point on those. Where 17 saddles from the same search were set against experiments, mostly for small molecules on silicon and metals, r²SCAN+rVV10's energy from the gas was off by 0.38 eV on average (70% of their mean size), and too low in 16. Against seven measured activation energies of eliminations from silanes, halodisilanes and germanes in the gas, r²SCAN+rVV10 with zero-point terms was off by 0.18 eV on average (8%), and missed our mark on the changes between like reactions (0.28 eV off, or about 100% of their mean size). On those molecules ωB97M-V (7%) and CCSD(T) (5%) met our marks. The highest step of one atom's removal didn't predict the measured activation energies of eight whole etches of Si and SiO₂, and missed our mark. Three of those, all by halogens or their atoms, had a stage for which no path to a stable product was found, and the other five were off by 0.8 eV on average (about 80%). RPBE has no dispersion term, so can put a state that dispersion binds, as it does a large adsorbed molecule, far too high. The methods' agreement is therefore also counted without it. A value “on a cluster” is a hybrid's on the slab, corrected to the named method on a cluster that is cut from it, and so isn't independent of that hybrid's."], "members": [{"member": "HF", "note": "Its own record lists a doubt.", "r²SCAN+rVV10": 1.24, "CCSD(T) on a cluster": 1.82, "HSE06-D3(BJ)": 1.54, "rev-vdW-DF2": 1.33, "RPBE": 1.97, "ωB97M-V": 1.61}, {"member": "H₂O", "r²SCAN+rVV10": 0.73, "CCSD(T) on a cluster": 1.23, "HSE06-D3(BJ)": 1.03, "rev-vdW-DF2": 0.91, "RPBE": 1.77, "ωB97M-V": 1.05}, {"member": "NH₃", "note": "Only a later part of the step has a saddle. In its adsorbed complex a proton is shared or has passed to a base."}, {"member": "none", "r²SCAN+rVV10": 1.48, "CCSD(T) on a cluster": 1.83, "HSE06-D3(BJ)": 1.68, "rev-vdW-DF2": 1.56, "RPBE": 1.94, "ωB97M-V": 1.71}], "agreement": {"margin": 0.03, "all methods but CCSD(T) on a cluster and RPBE": {"on_each_member's_sign": {"agree": 3, "disagree": 0}, "on_each_pair's_order": {"agree": 3, "disagree": 0}}, "all methods": {"on_each_member's_sign": {"agree": 3, "disagree": 0}, "on_each_pair's_order": {"agree": 2, "disagree": 0, "too_close_to_tell": 1}}, "HSE06-D3(BJ) against r²SCAN+rVV10": {"on_each_member's_sign": {"agree": 3, "disagree": 0}, "on_each_pair's_order": {"agree": 3, "disagree": 0}, "mean_difference": 0.267, "mean_absolute_difference_as_percent_of_the_mean_size": 23.2, "mean_absolute_difference_in_changes_between_members_as_percent_of_their_mean_size": 13.3}, "rev-vdW-DF2 against r²SCAN+rVV10": {"on_each_member's_sign": {"agree": 3, "disagree": 0}, "on_each_pair's_order": {"agree": 3, "disagree": 0}, "mean_difference": 0.117, "mean_absolute_difference_as_percent_of_the_mean_size": 10.1, "mean_absolute_difference_in_changes_between_members_as_percent_of_their_mean_size": 13.3}, "ωB97M-V against r²SCAN+rVV10": {"on_each_member's_sign": {"agree": 3, "disagree": 0}, "on_each_pair's_order": {"agree": 3, "disagree": 0}, "mean_difference": 0.307, "mean_absolute_difference_as_percent_of_the_mean_size": 26.7, "mean_absolute_difference_in_changes_between_members_as_percent_of_their_mean_size": 18.7}, "CCSD(T) on a cluster against r²SCAN+rVV10": {"on_each_member's_sign": {"agree": 3, "disagree": 0}, "on_each_pair's_order": {"agree": 2, "disagree": 0, "too_close_to_tell": 1}, "mean_difference": 0.477, "mean_absolute_difference_as_percent_of_the_mean_size": 41.4, "mean_absolute_difference_in_changes_between_members_as_percent_of_their_mean_size": 30.7}, "RPBE against r²SCAN+rVV10": {"on_each_member's_sign": {"agree": 3, "disagree": 0}, "on_each_pair's_order": {"agree": 2, "disagree": 0, "too_close_to_tell": 1}, "mean_difference": 0.743, "mean_absolute_difference_as_percent_of_the_mean_size": 64.6, "mean_absolute_difference_in_changes_between_members_as_percent_of_their_mean_size": 77.3}}}, {"quantity": "the adsorption energy, in eV", "methods_and_checks": ["Plane-wave PAW DFT on slabs in the DFT code, with no zero-point terms. A learned potential proposed the structures, r²SCAN+rVV10 converged them, and any other method is a single point on those. Where 17 saddles from the same search were set against experiments, mostly for small molecules on silicon and metals, r²SCAN+rVV10's energy from the gas was off by 0.38 eV on average (70% of their mean size), and too low in 16. Against seven measured activation energies of eliminations from silanes, halodisilanes and germanes in the gas, r²SCAN+rVV10 with zero-point terms was off by 0.18 eV on average (8%), and missed our mark on the changes between like reactions (0.28 eV off, or about 100% of their mean size). On those molecules ωB97M-V (7%) and CCSD(T) (5%) met our marks. The highest step of one atom's removal didn't predict the measured activation energies of eight whole etches of Si and SiO₂, and missed our mark. Three of those, all by halogens or their atoms, had a stage for which no path to a stable product was found, and the other five were off by 0.8 eV on average (about 80%). RPBE has no dispersion term, so can put a state that dispersion binds, as it does a large adsorbed molecule, far too high. The methods' agreement is therefore also counted without it. A value “on a cluster” is a hybrid's on the slab, corrected to the named method on a cluster that is cut from it, and so isn't independent of that hybrid's."], "members": [{"member": "HF", "note": "Its own record lists a doubt.", "r²SCAN+rVV10": -1.45, "CCSD(T) on a cluster": -1.24, "HSE06-D3(BJ)": -1.34, "rev-vdW-DF2": -1.35, "RPBE": -0.77, "ωB97M-V": -1.27}, {"member": "H₂O", "r²SCAN+rVV10": -1.36, "CCSD(T) on a cluster": -1.18, "HSE06-D3(BJ)": -1.29, "rev-vdW-DF2": -1.28, "RPBE": -0.78, "ωB97M-V": -1.22}, {"member": "NH₃", "note": "Its own record lists a doubt. Its path starts with one bond already parted, for which no saddle was located. In its adsorbed complex a proton is shared or has passed to a base.", "r²SCAN+rVV10": -1.62, "CCSD(T) on a cluster": -1.3, "HSE06-D3(BJ)": -1.51, "rev-vdW-DF2": -1.55, "RPBE": -0.89, "ωB97M-V": -1.39}, {"member": "none", "r²SCAN+rVV10": -0.69, "CCSD(T) on a cluster": -0.61, "HSE06-D3(BJ)": -0.63, "rev-vdW-DF2": -0.62, "RPBE": -0.36, "ωB97M-V": -0.62}], "agreement": {"margin": 0.03, "all methods but CCSD(T) on a cluster and RPBE": {"on_each_member's_sign": {"agree": 4, "disagree": 0}, "on_each_pair's_order": {"agree": 6, "disagree": 0}}, "all methods": {"on_each_member's_sign": {"agree": 4, "disagree": 0}, "on_each_pair's_order": {"agree": 5, "disagree": 0, "too_close_to_tell": 1}}, "HSE06-D3(BJ) against r²SCAN+rVV10": {"on_each_member's_sign": {"agree": 4, "disagree": 0}, "on_each_pair's_order": {"agree": 6, "disagree": 0}, "mean_difference": 0.0875, "mean_absolute_difference_as_percent_of_the_mean_size": 6.8, "mean_absolute_difference_in_changes_between_members_as_percent_of_their_mean_size": 6.6}, "rev-vdW-DF2 against r²SCAN+rVV10": {"on_each_member's_sign": {"agree": 4, "disagree": 0}, "on_each_pair's_order": {"agree": 6, "disagree": 0}, "mean_difference": 0.08, "mean_absolute_difference_as_percent_of_the_mean_size": 6.2, "mean_absolute_difference_in_changes_between_members_as_percent_of_their_mean_size": 3.5}, "ωB97M-V against r²SCAN+rVV10": {"on_each_member's_sign": {"agree": 4, "disagree": 0}, "on_each_pair's_order": {"agree": 6, "disagree": 0}, "mean_difference": 0.155, "mean_absolute_difference_as_percent_of_the_mean_size": 12.1, "mean_absolute_difference_in_changes_between_members_as_percent_of_their_mean_size": 18.1}, "CCSD(T) on a cluster against r²SCAN+rVV10": {"on_each_member's_sign": {"agree": 4, "disagree": 0}, "on_each_pair's_order": {"agree": 6, "disagree": 0}, "mean_difference": 0.198, "mean_absolute_difference_as_percent_of_the_mean_size": 15.4, "mean_absolute_difference_in_changes_between_members_as_percent_of_their_mean_size": 26.0}, "RPBE against r²SCAN+rVV10": {"on_each_member's_sign": {"agree": 4, "disagree": 0}, "on_each_pair's_order": {"agree": 5, "disagree": 0, "too_close_to_tell": 1}, "mean_difference": 0.58, "mean_absolute_difference_as_percent_of_the_mean_size": 45.3, "mean_absolute_difference_in_changes_between_members_as_percent_of_their_mean_size": 45.1}}}, {"quantity": "the reaction energy, in eV", "methods_and_checks": ["Plane-wave PAW DFT on slabs in the DFT code, with no zero-point terms. A learned potential proposed the structures, r²SCAN+rVV10 converged them, and any other method is a single point on those. Where 17 saddles from the same search were set against experiments, mostly for small molecules on silicon and metals, r²SCAN+rVV10's energy from the gas was off by 0.38 eV on average (70% of their mean size), and too low in 16. Against seven measured activation energies of eliminations from silanes, halodisilanes and germanes in the gas, r²SCAN+rVV10 with zero-point terms was off by 0.18 eV on average (8%), and missed our mark on the changes between like reactions (0.28 eV off, or about 100% of their mean size). On those molecules ωB97M-V (7%) and CCSD(T) (5%) met our marks. The highest step of one atom's removal didn't predict the measured activation energies of eight whole etches of Si and SiO₂, and missed our mark. Three of those, all by halogens or their atoms, had a stage for which no path to a stable product was found, and the other five were off by 0.8 eV on average (about 80%). RPBE has no dispersion term, so can put a state that dispersion binds, as it does a large adsorbed molecule, far too high. The methods' agreement is therefore also counted without it. A value “on a cluster” is a hybrid's on the slab, corrected to the named method on a cluster that is cut from it, and so isn't independent of that hybrid's. A relay comes back unchanged, so it can't change this energy. Any differences here only show which forms of the surface and the product each case's search found."], "members": [{"member": "HF", "note": "Its own record lists a doubt.", "r²SCAN+rVV10": -1.07, "CCSD(T) on a cluster": -1.0, "HSE06-D3(BJ)": -0.83, "rev-vdW-DF2": -0.81, "RPBE": -0.26, "ωB97M-V": -0.97}, {"member": "H₂O", "r²SCAN+rVV10": -1.07, "CCSD(T) on a cluster": -1.0, "HSE06-D3(BJ)": -0.83, "rev-vdW-DF2": -0.81, "RPBE": -0.26, "ωB97M-V": -0.98}, {"member": "NH₃", "note": "Its own record lists a doubt. In its adsorbed complex a proton is shared or has passed to a base.", "r²SCAN+rVV10": -1.07, "CCSD(T) on a cluster": -0.99, "HSE06-D3(BJ)": -0.84, "rev-vdW-DF2": -0.81, "RPBE": -0.28, "ωB97M-V": -0.97}, {"member": "none", "r²SCAN+rVV10": -1.07, "CCSD(T) on a cluster": -0.99, "HSE06-D3(BJ)": -0.84, "rev-vdW-DF2": -0.81, "RPBE": -0.28, "ωB97M-V": -0.97}], "agreement": {"margin": 0.03, "all methods but CCSD(T) on a cluster and RPBE": {"on_each_member's_sign": {"agree": 4, "disagree": 0}, "on_each_pair's_order": {"agree": 0, "disagree": 0, "too_close_to_tell": 6}}, "all methods": {"on_each_member's_sign": {"agree": 4, "disagree": 0}, "on_each_pair's_order": {"agree": 0, "disagree": 0, "too_close_to_tell": 6}}, "HSE06-D3(BJ) against r²SCAN+rVV10": {"on_each_member's_sign": {"agree": 4, "disagree": 0}, "on_each_pair's_order": {"agree": 0, "disagree": 0, "too_close_to_tell": 6}, "mean_difference": 0.235, "mean_absolute_difference_as_percent_of_the_mean_size": 22.0, "mean_absolute_difference_in_changes_between_members_as_percent_of_their_mean_size": null}, "rev-vdW-DF2 against r²SCAN+rVV10": {"on_each_member's_sign": {"agree": 4, "disagree": 0}, "on_each_pair's_order": {"agree": 0, "disagree": 0, "too_close_to_tell": 6}, "mean_difference": 0.26, "mean_absolute_difference_as_percent_of_the_mean_size": 24.3, "mean_absolute_difference_in_changes_between_members_as_percent_of_their_mean_size": null}, "ωB97M-V against r²SCAN+rVV10": {"on_each_member's_sign": {"agree": 4, "disagree": 0}, "on_each_pair's_order": {"agree": 0, "disagree": 0, "too_close_to_tell": 6}, "mean_difference": 0.0975, "mean_absolute_difference_as_percent_of_the_mean_size": 9.1, "mean_absolute_difference_in_changes_between_members_as_percent_of_their_mean_size": null}, "CCSD(T) on a cluster against r²SCAN+rVV10": {"on_each_member's_sign": {"agree": 4, "disagree": 0}, "on_each_pair's_order": {"agree": 0, "disagree": 0, "too_close_to_tell": 6}, "mean_difference": 0.075, "mean_absolute_difference_as_percent_of_the_mean_size": 7.0, "mean_absolute_difference_in_changes_between_members_as_percent_of_their_mean_size": null}, "RPBE against r²SCAN+rVV10": {"on_each_member's_sign": {"agree": 4, "disagree": 0}, "on_each_pair's_order": {"agree": 0, "disagree": 0, "too_close_to_tell": 6}, "mean_difference": 0.8, "mean_absolute_difference_as_percent_of_the_mean_size": 74.8, "mean_absolute_difference_in_changes_between_members_as_percent_of_their_mean_size": null}}}]}